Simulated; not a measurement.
{"formula": "MgBe2S3", "space_group": "Cc", "property": "point defect", "of": {"defect": "Al on Mg's site"}, "method": {"name": "HSE06 supercell at one k-point, with the atoms held where r²SCAN left them after a search in PBEsol, and corrected for its size", "program": "VASP 6.6.1, with our DFT code for the band gap and the permittivities, and pydefect 0.10.1 for the correction", "known_error": "Twenty donors' levels were 0.13 eV from measured ones on average, but the eight deeper than 0.1 eV were 0.3 off and the worst 1.2."}, "notes": ["Charges from +1 to −1 were calculated, in a supercell of 48 atoms whose images lie 9.5 Å apart. There, at one mean-value k-point, away from Γ, VASP relaxed eleven defect structures with PBEsol, and then, with r²SCAN, the best at each charge that the defect held. A relaxation stops, often at its first step in the second functional, once it is predicted to gain under 4 meV more in the first or 8 meV in the second, and that gain is counted. One that runs out of steps may have up to 50 meV left. The size correction (after Kumagai and Oba) uses a static permittivity of 7.2 to 7.5 by axis.", "Only the nearest neighbours are listed, so longer bonds may be left out.", "The remaining notes are on the crystal's structure and ground state.", "The gap in r²SCAN is typically 20 to 30% too narrow, by our tests."], "caution": "Some of these results are doubtful; see the notes after them.", "values": {"host_band_gap_eV": 4.12, "stable_charges": null, "transition_levels": [{"charges": "+1/-1", "above_valence_band_eV": null, "below_conduction_band_eV": null}]}, "structure": {"cell": {"a": 6.264, "b": 10.977, "c": 6.203, "beta": 108.31}, "sites": [["Mg", "4a", 0, 0.0883, 0], ["Be", "4a", 0.0028, 0.4168, 0.994], ["Be", "4a", 0.4956, 0.243, 0.9931], ["S", "4a", 0.3538, 0.3978, 0.0944], ["S", "4a", 0.3583, 0.2302, 0.627], ["S", "4a", 0.4072, 0.0803, 0.1303]], "relaxed_in": "r²SCAN", "starting_structure": "a calculated one from the Alexandria database"}, "ground_state": {"method": "r²SCAN", "program": "our DFT code", "energy_above_hull_meV_per_atom": 66, "magnetic_order": "none"}, "notes_on_the_results": {"notes": ["VASP then ran HSE06 on four of the defect's structures and on the perfect cell, with the atoms held. Those are the states that were stable in r²SCAN or might become so, and the hybrid hasn't tested any other charge. The valence-band top is the perfect cell's highest level, moved by r²SCAN's step from its k-point to the true top, and the gap of 4.1 eV is HSE06's by our DFT code.", "As the Fermi level rises through the gap, the defect's charge seems to go from +1 to −1. (+1/−1) isn't settled: at a charge of 0, the study in r²SCAN, with self-interaction taken out, traps its electron, and the hybrid binds it less than that study does, and by under 0.6 eV if at all, on a structure from that study. Whatever that state's energy, the charges +1 and −1 cross 3.92 eV above the valence-band top and 0.20 eV below the conduction-band bottom, so the donor level is at least that deep. The charge of −1 may not be stable at all, since the state at a charge of 0 may lie lower.", "Counting from the valence-band top, the study from r²SCAN's energies, in the same gap, has (+1/0) at 3.69 eV. That study's energy at a charge of 0 isn't plain r²SCAN's, whose self-interaction tends to spread a carrier. The trapped electron's energy is taken from its orbital, as calculated in the same structure without that carrier. Not all of that study's levels are settled.", "At a charge of +1, it has 4 S at 2.25 to 2.30 Å, where Mg had 4 S at 2.40 to 2.43 Å. At a charge of −1, it has 4 S at 2.30 to 2.76 Å and 1 Be at 2.37 Å, where Mg had 4 S at 2.40 to 2.43 Å, and lies 0.7 Å off the site, and one Be atom has moved 0.9 Å towards the defect's site.", "With self-interaction taken out, the study in r²SCAN traps an electron 0.42 eV from the conduction-band bottom, at a charge of 0. Methods can differ by half an eV or more on such a carrier, even on one structure.", "These further numbers aren't settled. A state at a charge of 0 isn't counted, since a carrier is bound less than in r²SCAN with its self-interaction taken out. If it is counted, then by HSE06's own states, at +1, 0 and −1, the metastable (+1/0) lies 0.17 eV below the conduction-band bottom.", "No starting structure put a second electron into the first one's distortion, so a state with two may lie lower than any here, which would deepen its level or add one.", "HSE06 often makes so wide a gap too narrow, by a few tenths of an eV or, in the widest, by over 2 eV, so levels may lie further from one edge or both than is given, and one just inside the true gap may be missed."]}, "run_times": {"this_property": ["Our DFT code, r²SCAN single point (12 atoms, 60 k-points): 6 s on 4 vCPUs (AMD EPYC).", "Our DFT code, HSE06 single point with band energies (12 atoms, 3×3×3 k-mesh, bands at 2 k-points): 29 s on 16 vCPUs (AMD EPYC).", "Our DFT code, r²SCAN single point with band energies (12 atoms, 108 k-points, bands at 4 k-points): 7 s on 16 vCPUs (Intel Xeon).", "Our DFT code, r²SCAN DFPT Γ-point phonons, permittivity and Born charges with their ground state (12 atoms, 60 k-points, further k-points of its own for the field's response): 31 s on 16 vCPUs (Intel Xeon).", "pydefect, finite-size charge corrections, 18 runs: 2 to 3 s each on 4 vCPUs, summing to 38 s.", "Its runs, timed or not, include those on the perfect crystal, and the semilocal search for the defect's structures."]}}